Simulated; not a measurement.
{"formula": "CaCr2F10", "space_group": "C2", "property": "band gap", "method": {"name": "HSE06, without phonons or spin–orbit coupling", "program": "dft", "known_error": "In our tests on 44 magnetic insulators of 3d metals, HSE06 missed the measured gap, mostly an edge of absorption, by 0.7 eV on average, and was usually too wide."}, "notes": ["Excitations within a partly filled d shell can absorb light far below this gap.", "Coordinates of k are in the reciprocal axes of the conventional cell.", "The remaining notes are on the crystal's structure and ground state.", "r²SCAN+U can choose the wrong magnetic order, or give one to a crystal that really has none."], "structure": {"cell": {"a": 8.908, "b": 6.437, "c": 7.423, "beta": 115.53}, "sites": [["Ca", "2a", 0, 0, 0], ["Cr", "4c", 0.0048, 0.4572, 0.2552], ["F", "2a", 0, 0.3811, 0], ["F", "2b", 0, 0.5247, 0.5], ["F", "4c", 0.0124, 0.73, 0.2022], ["F", "4c", 0.0238, 0.1833, 0.7296], ["F", "4c", 0.2188, 0.4362, 0.3683], ["F", "4c", 0.2235, 0.4834, 0.8688]], "relaxed_in": "r²SCAN+U (U = 1 eV on Cr)", "starting_structure": "a calculated one from the Materials Project"}, "values": {"band_gap_eV": 3.47, "gap_type": "direct", "valence_top_at": "zone-boundary point k = (0.5, 0.5, 0)", "conduction_bottom_at": "zone-boundary point k = (0.5, 0.5, 0)", "least_direct_gap_eV": 3.47, "sizes_of_the_largest_moments_within_atomic_spheres_μB": {"Cr": 1.57}}, "ground_state": {"method": "r²SCAN+U", "program": "dft", "energy_above_hull_meV_per_atom": 12, "band_gap_eV": 1.47, "magnetic_order": "antiferromagnetic"}, "run_times": {"this_property": ["HSE06 single point with band energies (13 atoms, 45 k-points, bands at 7 k-points, spin-polarised): 82 s on 16 vCPUs (AMD EPYC)."]}}